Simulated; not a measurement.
{"fragment": "MoCp2Cl", "formula": "MoC10H10Cl", "abbreviations": {"Cp": "cyclopentadienyl, C5H5"}, "face": "Mo(110)", "about": "Part of a network of reactions for the thermal atomic layer deposition of Mo on itself. The slab was cut from the crystal at rev-vdW-DF2's lattice (a = 3.149 Å), and is 6.7 Å thick, with its lowest 50% of atoms held. In rev-vdW-DF2's tests of this slab with Cl, CO and an adatom, a finer k-mesh than the energies' moved an energy of adsorption by up to 0.03 eV (1.5%), a wider cell (where the site was the same) by 0.02 eV (0.8%), and more held layers by 0.02 eV (0.9%), where the percentages are of those energies' mean size. ", "method": "Plane-wave PAW DFT. rev-vdW-DF2 made the structures and vibrations, from starts that learned potentials proposed, and r²SCAN+rVV10, optB88-vdW and RPBE are single points on those structures. optB88-vdW is close kin to rev-vdW-DF2, so their agreement shows little, and RPBE has no dispersion, so it binds large fragments too weakly. A star marks what is adsorbed. Each fragment is alone in its cell on a clean face, where a film that grows is crowded and rough. Energies are electronic, with no zero-point energy unless they say so. The slab is Mo100, with its lowest 50 atoms held, in a cell of 1.75 nm² by 25 Å, with a dipole correction. Its k-mesh is 2×2 shifted for structures and 3×3 for energies, which are extrapolated from a Gaussian smearing of 0.2 eV. Each energy had a search for lower electronic states. rev-vdW-DF2's also tested for a magnet, and the other methods have spin only where it found one. Free molecules and solids were relaxed in rev-vdW-DF2 too, in cells and meshes of their own, and each method has one cutoff for them and the slab. Atoms count as bonded within 1.22 times the sum of their covalent radii plus 0.1 Å, and hollows of different stacking aren't told apart. Wavenumbers are with the slab held still, so by the reduced mass the stretch of a bond to one of its atoms is too low, by up to about half where that atom is much the lighter.", "search": "The learned potential PET-MAD relaxed 112 starts, which were made by docking it at random sites. It then tried 96 changes to the lowest. Another learned potential relaxed 144 more starts. DFT relaxed 7 of the proposed structures. Its state came from none of those searches' starts, but from a second search or a saddle's descent.", "known_errors": ["Against 9 binding energies of H, O and small molecules on Ru, Rh and Ir, derived from measurements, the mean absolute error was 0.33 eV (29% of the mean size) in rev-vdW-DF2, 0.49 (43%) in r²SCAN+rVV10, 0.33 (29%) in optB88-vdW and 0.29 (25%) in RPBE. In rev-vdW-DF2, all of them were too strong. RPBE's error is mostly that of NH₃ and two alkanes, which it binds too weakly or not at all. In rev-vdW-DF2, 7 differences between them of over 0.2 eV (0.61 on average) were 25% off, and 100% had the right sign. So rev-vdW-DF2 missed our pass mark (0.2 eV and 25%, with differences under 50% off and 85% right in sign). Trends between faces are barely tested. No measured case had a halogen, a precursor or a large ligand, or was on Mo or a compound.", "In all 26 whole reactions that were checked against tabulated enthalpies (of metal halides, carbonyls and RuO₄), all four methods put the way from the gaseous precursor to the film too far uphill, by a mean 1.6 to 1.9 eV a molecule (47% to 57% of the mean size). Their spread doesn't show this error, and how it's shared among the steps is unknown.", "A random 75 early fragments were searched again, about three times as hard and from another seed. In rev-vdW-DF2 that found a state over 0.1 eV lower (3% of a mean formation energy) in 6 of them, by at most 0.8 eV. The larger ones among them had had about 50 to 65 starts on PET-MAD, where later ones have 112."], "first_starts_that_became_something_else_on_PET-MAD": {"MoCp2* + Cl*": 59, "Mo(cyclo[CCCHCHCH])(Cp)* + Cl* + 2 H*": 3, "MoH(cyclo[CCHCHCHCH])(Cp)* + Cl*": 2, "Mo([CH]1[CH][CH]2[CH][CH]12)(Cp)* + Cl*": 1, "others": 6}, "formation_energy_eV": {"reaction": "Mo(solid) + 10 CH4(g) + HCl(g) → MoCp2Cl* + 15.5 H2(g)", "rev-vdW-DF2": 6.38, "r²SCAN+rVV10": 7.39, "optB88-vdW": 6.59, "RPBE": 10.72, "range": "4.34 eV, 56% of their mean size (1.01 eV without RPBE)", "signs": "agree"}, "in_rev-vdW-DF2": {"bonded": "Mo to 4 Mo; C to 2 Mo (×6); C to 1 Mo (×4); Cl to 3 Mo", "bonds_to_the_slab_Å": {"Mo1–Mo(s)": [2.43, 2.6, 2.67, 3.01], "C2–Mo(s)": [2.35, 2.45], "C4–Mo(s)": [2.19], "C6–Mo(s)": [2.32], "C8–Mo(s)": [2.35, 2.61], "C10–Mo(s)": [2.33, 2.57], "C12–Mo(s)": [2.37], "C14–Mo(s)": [2.36, 2.4], "C16–Mo(s)": [2.32, 2.47], "C18–Mo(s)": [2.25, 2.64], "C20–Mo(s)": [2.53], "Cl22–Mo(s)": [2.55, 2.68, 2.7]}, "own_bonds_Å": {"Mo1–C4": 2.54, "C2–C4": 1.49, "C4–C6": 1.49, "C6–C8": 1.47, "C2–C10": 1.5, "C8–C10": 1.49, "Mo1–C12": 2.27, "C12–C14": 1.5, "C14–C16": 1.49, "C16–C18": 1.5, "Mo1–C20": 2.18, "C12–C20": 1.51, "C18–C20": 1.5, "Mo1–Cl22": 2.93}, "bader_charge_e": -2.6, "bader_charges_e": {"Mo1": 0.53, "C2": -0.27, "C4": -0.29, "C6": -0.21, "C8": -0.25, "C10": -0.27, "C12": -0.33, "C14": -0.29, "C16": -0.28, "C18": -0.27, "C20": -0.29, "Cl22": -0.63}, "work_function_eV": {"clean": 4.84, "with_it": 3.95}, "d_band_centre_of_the_bonded_atoms_when_clean_eV": -0.2, "largest_move_of_a_slab_atom_Å": 0.23, "wavenumbers_cm-1": "76 90 111 120 134 142 161 194 197 202 212 257 263 302 305 359 365 390 499 525 534 535 696 696 697 700 725 745 768 774 796 812 849 852 880 881 898 904 911 912 923 949 977 1016 1017 1025 1158 1161 1165 1186 1206 1207 1240 1256 1266 1284 2640 2895 2929 3000 3013 3018 3028 3044 3049 3070", "poses_and_their_eV_above_it_on_the_structures_mesh": [["Mo to 4 Mo; C to 2 Mo (×6); C to 1 Mo (×4); Cl to 3 Mo", 0.0], ["Mo to 4 Mo; C to 1 Mo (×3); C to 2 Mo (×2); C to 3 Mo; H to 1 Mo; Cl to 2 Mo", 0.19], ["Mo to 4 Mo; C to 1 Mo (×3); C to 2 Mo; C to 3 Mo; Cl to 1 Mo", 0.38], ["Mo to 4 Mo; C to 1 Mo (×4); C to 2 Mo; Cl to 2 Mo", 0.58], ["Mo to 4 Mo; C to 1 Mo (×3); H to 1 Mo (×2); C to 2 Mo; C to 3 Mo; Cl to 2 Mo", 0.91], ["Mo to 4 Mo; C to 1 Mo (×4); C to 3 Mo (×2); H to 1 Mo (×2); Cl to 1 Mo", 0.93]], "structure_Å": "Mo1 0.00 0.00 1.91; C2 -1.97 2.93 2.08; H3 -1.17 3.49 2.57; C4 -2.04 1.46 2.30; H5 -1.49 1.05 3.19; C6 -3.48 1.11 2.18; H7 -3.88 0.22 2.67; C8 -4.29 2.34 2.12; H9 -5.23 2.40 2.67; C10 -3.36 3.50 2.08; H11 -3.55 4.36 2.73; C12 2.08 -0.69 2.47; H13 1.68 -1.36 3.24; C14 3.52 -0.96 2.11; H15 3.98 -1.80 2.64; C16 4.23 0.34 2.03; H17 5.15 0.48 2.61; C18 3.18 1.41 2.08; H19 3.47 2.35 2.56; C20 1.91 0.80 2.59; H21 1.56 1.25 3.53; Cl22 -2.09 -2.05 2.07; Mo(s) -1.41 1.47 0.19; Mo(s) -0.61 -1.31 -0.04; Mo(s) 1.33 1.45 0.21; Mo(s) 2.13 -1.23 0.17; Mo(s) -2.40 3.96 0.01; Mo(s) -4.23 1.35 -0.01; Mo(s) -5.02 3.91 0.17; Mo(s) 4.83 -1.15 0.15; Mo(s) 3.99 1.39 -0.02; Mo(s) -2.34 -3.79 0.02; Mo(s) -3.36 -1.18 0.04"}, "doubts": ["Some of these results are doubtful; see the notes after them."], "notes_on_the_results": {"doubts": ["It has a ring that lies on the slab, and holds its Mo by only one carbon, so it's well on the way to splitting.", "In DFT 1 of its 7 starts didn't stay whole, and the lowest of those became Mo(cyclo[CCHCHCHCH])(Cp)* + Cl* + H*, so this minimum may be a high and short-lived one, whose energy is no guide to how strongly the face binds it."]}, "run_times": ["a search for a fragment's poses with the learned potential PET-MAD (122 atoms): 1,676 s on 16 vCPUs (AMD EPYC).", "relaxations with a learned potential, and not DFT (122 atoms): 38 s on one shared H100.", "rev-vdW-DF2 relaxation of a slab, 8 runs (100 to 122 atoms): 112 to 2,309 s each on 16 vCPUs (AMD EPYC, Intel Xeon).", "rev-vdW-DF2 single point on a slab, with a search for lower electronic states, 3 runs (100 to 122 atoms): 64 to 610 s each on 16 vCPUs (AMD EPYC).", "r²SCAN+rVV10 single point on a slab, with a search for lower electronic states, 2 runs (100 to 122 atoms): 253 to 347 s each on 16 vCPUs (AMD EPYC).", "optB88-vdW single point on a slab, with a search for lower electronic states, 2 runs (100 to 122 atoms): 78 to 148 s each on 16 vCPUs (AMD EPYC).", "RPBE single point on a slab, with a search for lower electronic states, 2 runs (100 to 122 atoms): 63 to 153 s each on 16 vCPUs (AMD EPYC, Intel Xeon).", "rev-vdW-DF2 force constants of an adsorbate by finite differences in the DFT code, 4 runs (122 atoms): 1,332 to 1,934 s each on 16 vCPUs (AMD EPYC, Intel Xeon)."]}